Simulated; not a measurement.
{"formula": "AgC6F5", "space_group": "Cmcm", "property": "point defect", "of": {"defect": "F vacancy", "site": ["F", "8g", 0.245, 0.1619, 0.25]}, "method": {"name": "HSE06 supercell at one k-point, with the atoms held where r²SCAN+rVV10 left them after a search in PBEsol, and corrected for its size", "program": "VASP 6.6.1, with our DFT code for the band gap and the permittivities, and pydefect 0.10.1 for the correction", "known_error": "Seven anion vacancies' levels were 0.5 eV from measured ones on average."}, "notes": ["Only the nearest neighbours are listed, so longer bonds may be left out.", "The remaining notes are on the crystal's structure and ground state.", "r²SCAN+rVV10 puts Cu's and Ag's filled d levels too high, so such a compound's gap is typically 1 to 2 eV too narrow, and can close."], "caution": "Some of these results are doubtful; see the notes after them.", "structure": {"cell": {"a": 9.677, "b": 11.279, "c": 5.517}, "sites": [["Ag", "4a", 0, 0, 0], ["C", "4c", 0, 0.1503, 0.25], ["C", "4c", 0, 0.4008, 0.25], ["C", "8g", 0.1216, 0.2168, 0.25], ["C", "8g", 0.1239, 0.3393, 0.25], ["F", "4c", 0, 0.5186, 0.25], ["F", "8g", 0.2429, 0.3996, 0.25], ["F", "8g", 0.245, 0.1619, 0.25]], "relaxed_in": "r²SCAN+rVV10", "starting_structure": "a measured one from the Crystallography Open Database"}, "values": {"host_band_gap_eV": 4.0, "stable_charges": [1, 0, -1], "further_charges_may_be_stable": true, "transition_levels": [{"charges": "+1/0", "above_valence_band_eV": 0.03, "below_conduction_band_eV": 3.97}, {"charges": "0/-1", "above_valence_band_eV": 3.01, "below_conduction_band_eV": 0.98}]}, "ground_state": {"method": "r²SCAN+rVV10", "program": "our DFT code", "energy_above_hull_meV_per_atom": 391, "magnetic_order": "none"}, "notes_on_the_results": {"notes": ["Charges from +3 to −1 were calculated, in a supercell of 96 atoms whose images lie 11.0 Å apart. There, at one mean-value k-point, away from Γ, VASP relaxed eleven defect structures with PBEsol, and then, with r²SCAN+rVV10, the best at each charge that the defect held. A relaxation stops, often at its first step in the second functional, once it is predicted to gain under 4 meV more in the first or 8 meV in the second, and that gain is counted. One that runs out of steps may have up to 50 meV left. The size correction (after Kumagai and Oba) uses a static permittivity of 3.0 to 4.1 by axis. Of three sites it is on the one that is lowest at a charge of +1, by 0.67 and 0.92 eV in PBEsol. Its other charges were started only there, and on another site its levels may differ.", "VASP then ran HSE06 on three of the defect's structures and on the perfect cell, with the atoms held. Those are the states that were stable in r²SCAN or might become so, and the hybrid hasn't tested any other charge. The valence-band top is the perfect cell's highest level, moved by r²SCAN's step from its k-point to the true top, and the gap of 4.0 eV is HSE06's by our DFT code.", "As the Fermi level rises through the gap, the defect's charge seems to go from +1 to 0, then −1. (+1/0) lies 0.03 eV above the valence-band top and 3.97 eV below the conduction-band bottom. (0/−1) lies 3.01 eV above the valence-band top and 0.98 eV below the conduction-band bottom.", "Counting from the valence-band top, the study from r²SCAN+rVV10's energies, in the same gap, has (+1/0) at 0.08 eV; (0/−1) at 2.84 eV.", "At a charge of +1, one F atom nearby moves 1.6 Å, to lie between two empty sites, and then has 1 C at 1.33 Å, while 3 other F atoms move 0.8 to 1.3 Å. At a charge of 0, with one unpaired electron and 72% of the atoms' spin on one C, its nearest C (at first 1.35 Å away) moves by under 0.05 Å on average. At a charge of −1, its nearest C (at first 1.35 Å away) moves about 0.2 Å inwards.", "At a charge of +1, HSE06 leaves a force of 1.0 eV/Å, net of any in the perfect cell, on an atom, so that state might gain up to some tenths of an eV by relaxing.", "The study in r²SCAN has these doubts, which the hybrid hasn't tested. A separate search, for the crystal's doping limits, found this defect lower, with a formation energy at the valence-band top of 4.02 eV at a charge of −1, though perhaps on another site. So a stable charge or a level may be missing or wrong here.", "The level (+1/0) lies so near the valence-band top that the charge +1 may not be stable. HSE06 often makes so wide a gap too narrow, by a few tenths of an eV or, in the widest, by over 2 eV, so levels may lie further from one edge or both than is given, and one just inside the true gap may be missed."]}, "run_times": {"this_property": ["Our DFT code, r²SCAN single point, 2 runs (24 atoms): 12 s (32 k-points) and 21 s (128 k-points) on 4 vCPUs (AMD EPYC).", "Our DFT code, r²SCAN single point with band energies (24 atoms, 32 k-points, bands at 56 k-points): 11 s on 16 vCPUs (AMD EPYC).", "Our DFT code, r²SCAN single point with band energies, 2 runs (24 atoms, 32 k-points): 14 s (bands at 15 k-points) and 16 s (bands at 21 k-points) on 4 vCPUs (AMD EPYC).", "Our DFT code, HSE06 single point with band energies (24 atoms, 16 k-points, bands at 2 k-points): 45 s on 16 vCPUs (AMD EPYC).", "Our DFT code, r²SCAN single point with band energies (24 atoms, 64 k-points, bands at 4 k-points): 19 s on 4 vCPUs (AMD EPYC).", "Our DFT code, r²SCAN DFPT Γ-point phonons, permittivity and Born charges with their ground state (24 atoms, 32 k-points, further k-points of its own for the field's response): 47 s on 16 vCPUs (AMD EPYC).", "pydefect, finite-size charge corrections, 12 runs: 2 to 3 s each on 4 vCPUs (AMD EPYC), summing to 25 s.", "Its runs, timed or not, include those on the perfect crystal, and the semilocal search for the defect's structures."]}}